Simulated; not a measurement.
{"series": "Guests put into the same voids of amorphous Ni₅₀Ta₅₀, in which only the guest changes", "guest": "Rh", "host": "amorphous Ni₅₀Ta₅₀", "what": "One extra Rh atom, put in turn into each cell's roomiest void and the roomiest that lies 4.5 Å or more from that, and the lowest way that was found out of the place in which it comes to rest. That can be the site of a host atom, which it has pushed away. These are single hops, often uphill or with neighbours moving too, and not a path across the film.", "method": "Plane-wave PAW DFT in our DFT code, in neutral cells at the host's own lattice, with a Gaussian smearing of 0.1 eV and no vibrational terms. r²SCAN relaxed the atoms to about 0.025 eV/Å, and ran climbing-image elastic bands to 0.06, at the one k-point (¼, ¼, ¼) and without the program's default test that a top has only one unstable direction. Its energies are single points with a search for lower electronic states, on a shifted 2×2×2 mesh, with a smooth cutoff centred on 510 eV, and are extrapolated to no smearing. PBEsol and RPBE have the same structures, scaled to the host's volume in that functional, with no relaxation or search of their own, so a very low barrier can come out negative. They start from r²SCAN's state, or for a foreign guest from V to Ni afresh, with a moment on it.", "search": "The learned potential PET-MAD-S 1.6 let the guest fall, up to six times, to any lower state that it found within 2 Å or behind a barrier under 0.3 eV. It then pulled it in up to 16 directions until it rested in a well 2 Å or more away, and relaxed up to six of those paths. r²SCAN ran up to four of the lowest. From r²SCAN's start, another learned potential then made bands to up to 32 points around the guest, and r²SCAN ran up to three of the lowest. Where r²SCAN met a lower start, both searches proposed again from there, for up to six rounds in all. r²SCAN's lowest band from the last start that moves the guest 1.8 Å or more is given, with any that ends in a well preferred.", "definitions": "The solution energy is the cell's with the guest, less the host's and that of an atom of the guest's element. Where the host relaxed to a lower state once the guest was taken out, that state is the reference (host_settled_by_eV). The barrier is the path's top over its start, and the top over the element is the sum of those two. Any settling of the glass along the path counts in its top and end. An element's reference is its crystal, relaxed in each functional: face-centred cubic Rh. A rate is (kT/h) exp(−barrier/kT), with that prefactor assumed, for a guest that is already at the start. It ignores the hop back, and so is no rate of diffusion. Neighbours lie within 0.45 Å of the sum of the two covalent radii. Charges and volumes are Bader's, and are null where the program warned of unstable basins at or beside the guest, and for Be, whose charges proved erratic. Moments are Hirshfeld's, and in a host that is otherwise no magnet a small one on the cell alone may be an artefact. atoms_near lists those within 3.6 Å of the guest, by their x, y and z from it in Å. band is at the one k-point, and gives each image's distance of the guest from its start in Å, and its energy in eV. Of the other bands, an unfinished one was usually stopped as too high, so its top is no saddle, and one to no well ends under 0.05 eV below its top. band's_warnings are the program's own codes. estimated_change_at_a_relaxed_volume_eV comes from the pressures and the bulk modulus, and isn't included in any value.", "lab_check": "This missed its check. In 16 scored cases in glasses of metals alone, the main method's mean barrier was on average 48% from the measured activation energy of diffusion (Hahn et al., 1987; Dörner and Mehrer, 1991; Sharma et al., 1994; Faupel et al., 2003; Rigoni et al., 2024), and too low in all, where our mark was 20%. So these single hops' barriers and rates shouldn't be taken for those of long-range diffusion. Changes between guests in one glass were off by a mean of 0.18 eV, or 65% of their measured size, and 8 of the 8 over 0.3 eV had the right sign. Ag's mean barrier in CuZr was 32% over a doubtful measurement that we had set aside beforehand. No solution energy was checked.", "known_errors": "Sites differ, so in nitrides and carbides a case's mean solution energy has a standard error of about 0.24 eV (34% of its typical size), and its mean barrier one of 0.23 eV (18%). In other hosts those are 0.16 eV (26%) and 0.18 eV (16%). A missed path leaves a barrier too high, and a missed site leaves a solution energy too high and usually its barrier too low. A settling of the glass that no run exposed counts as binding, and leaves a solution energy too low. The later rounds of the search lowered the first round's top by over 0.1 eV in 161 of 791 voids. In 5% of hops the motion across the top is chiefly the host's, so the barrier of the guest's own step may differ. In 15 cases, a search twice as hard from another seed moved 90 solution energies by a mean of 0.24 eV (31% of their mean size): 22 down and 14 up by over 0.1 eV, and at worst by 2.0. It moved 88 barriers by a mean of 0.29 eV (22% of their mean size): 22 down and 24 up by over 0.1 eV, and at worst by 2.5. It moved those 15 cases' mean barriers by a mean of 0.16 eV (12% of their mean size). Going from the one k-point to the mesh moved 1309 barriers of voids and vacancies by a mean of 0.05 eV (5% of their mean size), and a 3×3×3 mesh then moved 16 voids' barriers by a mean of 0.02 eV (1% of their mean size). VASP's r²SCAN, on the same structures, differed from 23 barriers by a mean of 0.005 eV (0.5% of their mean size). The test of a top's order left 13 voids' barriers unchanged, 12 of them in metallic glasses. Three more, in trial cells of nitrides, gave no comparison, as the repeat found a lower start. No larger cell was tried.", "the_host": {"cells": "3 periodic cells with no surface, chosen from four or five for a low energy and no strong Bragg peak, though so small a cell can be partly ordered or demixed. Learned potentials quenched them from the melt (NEP89, under 1 GPa, at about 2 and 8 K/ps). The learned PET-MAD-S 1.6 annealed each briefly and kept whichever of 450 or more local disturbances, swaps of unlike atoms among them, lowered it, and r²SCAN relaxed it to about zero stress. Such a glass can still settle further, and a deposited film can be more porous, less pure or crystalline.", "atoms_in_a_cell": {"Ni": 50, "Ta": 50}, "in_r²SCAN_without_spin": {"density_g_cm3": 13.91, "one_cell's_rough_bulk_modulus_GPa": 230, "states_at_the_Fermi_level_per_eV_and_atom": 0.83, "mean_Bader_charges_e": {"Ni": -0.81, "Ta": 0.81}}}, "over_the_voids": {"solution_energy_eV": {"count": 6, "mean": {"r²SCAN": -0.55, "PBEsol": -0.49, "RPBE": -0.49}, "r²SCAN's_range": [-1.01, -0.04], "r²SCAN's_standard_error": 0.14, "methods'_agreement_beyond_0.05_eV": {"on_each_member's_sign": {"agree": 5, "disagree": 0, "too_close_to_tell": 1}, "on_each_pair's_order": {"agree": 13, "disagree": 0, "too_close_to_tell": 2}}}, "barrier_eV": {"count": 6, "mean": {"r²SCAN": 1.72, "PBEsol": 1.72, "RPBE": 1.53}, "r²SCAN's_range": [1.22, 2.43], "r²SCAN's_standard_error": 0.18, "methods'_agreement_beyond_0.05_eV": {"on_each_member's_sign": {"agree": 6, "disagree": 0}, "on_each_pair's_order": {"agree": 15, "disagree": 0}}}, "top_over_the_element_eV": {"count": 6, "mean": {"r²SCAN": 1.17, "PBEsol": 1.24, "RPBE": 1.04}, "r²SCAN's_range": [0.92, 1.42], "r²SCAN's_standard_error": 0.08, "methods'_agreement_beyond_0.05_eV": {"on_each_member's_sign": {"agree": 6, "disagree": 0}, "on_each_pair's_order": {"agree": 10, "disagree": 0, "too_close_to_tell": 5}}}}, "voids": [{"cell": 1, "took_the_site_of_a_host_atom": "Ni", "solution_energy_eV": {"r²SCAN": -0.04, "PBEsol": -0.02, "RPBE": -0.02}, "barrier_eV": {"r²SCAN": 1.22, "PBEsol": 1.27, "RPBE": 1.19}, "top_over_the_element_eV": {"r²SCAN": 1.18, "PBEsol": 1.25, "RPBE": 1.16}, "end_over_start_eV": {"r²SCAN": 0.26, "PBEsol": 0.23, "RPBE": 0.24}, "log10_of_the_hop's_rate_per_s": {"100 °C": {"r²SCAN": -3.6, "PBEsol": -4.2, "RPBE": -3.1, "spread": 1.1}, "400 °C": {"r²SCAN": 4.0, "PBEsol": 3.7, "RPBE": 4.3, "spread": 0.6}}, "in_r²SCAN": {"start's_distance_from_the_void_Å": 1.2, "at_the_start": {"neighbours": {"Ni": {"count": 5, "shortest_Å": 2.43, "mean_Å": 2.63}, "Ta": {"count": 7, "shortest_Å": 2.52, "mean_Å": 2.81}}, "charge_e": -1.11, "volume_Å³": 17.1, "moment_μB": 0.0, "atoms_near": "Ni 0.95 -1.10 -1.95; Ni -2.38 0.37 0.61; Ni 0.90 1.47 -1.79; Ta 1.62 1.74 0.82; Ta -0.45 -0.71 2.38; Ta -1.59 -0.12 -2.14; Ni 2.64 0.04 -0.76; Ta 1.09 -2.38 0.99; Ta -1.26 -2.49 -0.57; Ta -1.10 2.32 1.52; Ni 2.53 -0.38 1.62; Ta -1.49 2.61 -1.51"}, "host_atoms_displaced_over_1_Å_at_the_start": {"Ni": 2}, "rise_in_the_cell's_pressure_on_insertion_GPa": 2.14, "estimated_change_at_a_relaxed_volume_eV": {"solution_energy": -0.09, "barrier": -0.06}, "at_the_top": {"neighbours": {"Ni": {"count": 4, "shortest_Å": 2.37, "mean_Å": 2.51}, "Ta": {"count": 6, "shortest_Å": 2.46, "mean_Å": 2.69}}, "charge_e": -1.19, "volume_Å³": 17.0, "moment_μB": 0.0, "atoms_near": "Ni -1.13 2.07 0.20; Ta 0.76 0.76 2.22; Ta -0.10 -1.89 -1.60; Ni 1.79 0.35 -1.69; Ni -2.28 -0.09 -1.11; Ta 2.22 -1.04 0.71; Ni 0.03 -1.90 1.87; Ta -2.17 -0.07 1.60; Ta -0.46 1.19 -2.43; Ta 2.05 2.46 0.18; Ni -1.36 -3.04 0.34"}, "moving_most_across_the_top": "the guest", "at_the_end": {"neighbours": {"Ni": {"count": 5, "shortest_Å": 2.49, "mean_Å": 2.56}, "Ta": {"count": 6, "shortest_Å": 2.47, "mean_Å": 2.77}}, "charge_e": -1.08, "volume_Å³": 16.9, "moment_μB": 0.0}, "jump_Å": 2.57, "neighbours_left_behind": 6, "other_atoms_that_moved_over_1_Å": ["Ni 1.9", "Ta 1.5"], "band": [[0.0, 0.0], [0.2, 0.09], [0.7, 0.44], [1.2, 0.86], [1.5, 0.99], [1.9], [2.2, 0.92], [2.4, 0.62], [2.6, 0.25], [2.6, 0.13]], "other_bands'_tops_eV": ["1.03", "1.25 (unfinished)", "1.35 (unfinished)", "1.65 (unfinished)", "1.85 (unfinished)"], "moved_with_spin": false, "rise_in_the_cell's_pressure_from_start_to_top_GPa": 0.63}}, {"cell": 1, "doubts": ["Some of these results are doubtful; see the notes after them."], "solution_energy_eV": {"r²SCAN": -0.34, "PBEsol": -0.3, "RPBE": -0.36}, "end_over_start_eV": {"PBEsol": 0.46}, "log10_of_the_hop's_rate_per_s": {"100 °C": {"r²SCAN": -5.2, "PBEsol": -5.1, "RPBE": -4.5, "spread": 0.7}, "400 °C": {"r²SCAN": 3.1, "PBEsol": 3.2, "RPBE": 3.5, "spread": 0.4}}, "in_r²SCAN": {"start's_distance_from_the_void_Å": 0.5, "at_the_start": {"neighbours": {"Ni": {"count": 5, "shortest_Å": 2.44, "mean_Å": 2.64}, "Ta": {"count": 6, "shortest_Å": 2.44, "mean_Å": 2.64}}, "charge_e": -1.19, "volume_Å³": 16.5, "moment_μB": 0.0}, "host_atoms_displaced_over_1_Å_at_the_start": {}, "rise_in_the_cell's_pressure_on_insertion_GPa": 2.28, "estimated_change_at_a_relaxed_volume_eV": {"solution_energy": -0.1, "barrier": -0.04}, "at_the_top": {"neighbours": {"Ni": {"count": 5, "shortest_Å": 2.48, "mean_Å": 2.71}, "Ta": {"count": 7, "shortest_Å": 2.44, "mean_Å": 2.84}}, "charge_e": -1.05, "volume_Å³": 17.8, "moment_μB": 0.0}, "moving_most_across_the_top": "Ni, 2.9 Å from the guest", "at_the_end": {"neighbours": {"Ni": {"count": 4, "shortest_Å": 2.56, "mean_Å": 2.68}, "Ta": {"count": 9, "shortest_Å": 2.54, "mean_Å": 2.98}}, "charge_e": -1.15, "volume_Å³": 18.2, "moment_μB": 0.0}, "jump_Å": 2.22, "neighbours_left_behind": 4, "other_atoms_that_moved_over_1_Å": ["Ni 3.7", "Ni 2.4", "Ta 1.3"], "band": [[0.0, 0.0], [0.4, 0.27], [0.8, 0.97], [1.7, 0.49], [2.0, 0.43], [2.2, 0.85], [2.5, 1.12], [2.7, 1.4], [2.4, 0.96], [2.2, 0.58], [2.2, 0.48]], "other_bands'_tops_eV": ["1.71 (unfinished)", "2.10 (unfinished)", "2.21 (unfinished)", "2.22 (unfinished)", "2.83 (unfinished)"], "moved_with_spin": false, "rise_in_the_cell's_pressure_from_start_to_top_GPa": 0.41}, "notes_on_the_results": {"doubts": ["The motion across the top is chiefly that of other atoms, so the barrier of the hopping atom's own step may differ."]}}, {"cell": 2, "took_the_site_of_a_host_atom": "Ta", "solution_energy_eV": {"r²SCAN": -0.72, "PBEsol": -0.67, "RPBE": -0.58}, "barrier_eV": {"r²SCAN": 1.63, "PBEsol": 1.68, "RPBE": 1.39}, "top_over_the_element_eV": {"r²SCAN": 0.92, "PBEsol": 1.01, "RPBE": 0.8}, "end_over_start_eV": {"r²SCAN": 0.0, "PBEsol": 0.03, "RPBE": 0.01}, "log10_of_the_hop's_rate_per_s": {"100 °C": {"r²SCAN": -9.2, "PBEsol": -9.8, "RPBE": -5.8, "spread": 4.0}, "400 °C": {"r²SCAN": 0.9, "PBEsol": 0.6, "RPBE": 2.8, "spread": 2.2}}, "in_r²SCAN": {"start's_distance_from_the_void_Å": 1.5, "at_the_start": {"neighbours": {"Ni": {"count": 4, "shortest_Å": 2.72, "mean_Å": 2.83}, "Ta": {"count": 8, "shortest_Å": 2.53, "mean_Å": 2.86}}, "charge_e": -1.19, "volume_Å³": 18.8, "moment_μB": 0.0}, "host_atoms_displaced_over_1_Å_at_the_start": {"Ni": 2, "Ta": 2}, "rise_in_the_cell's_pressure_on_insertion_GPa": 2.12, "estimated_change_at_a_relaxed_volume_eV": {"solution_energy": -0.09, "barrier": -0.06}, "at_the_top": {"neighbours": {"Ni": {"count": 5, "shortest_Å": 2.41, "mean_Å": 2.56}, "Ta": {"count": 5, "shortest_Å": 2.42, "mean_Å": 2.69}}, "charge_e": -1.08, "volume_Å³": 17.0, "moment_μB": 0.0, "cell's_moment_μB": 0.7, "atoms_near": "Ni 1.47 0.48 -1.85; Ta 0.54 0.09 2.36; Ni -1.87 1.55 -0.09; Ta 1.89 -1.58 -0.24; Ta -2.12 -1.01 0.91; Ni 0.28 2.53 0.34; Ni -1.15 0.59 -2.26; Ta -0.37 -1.88 -2.02; Ni 2.68 0.51 0.71; Ta 0.05 -2.67 1.84; Ni -1.83 1.04 2.52"}, "moving_most_across_the_top": "the guest", "at_the_end": {"neighbours": {"Ni": {"count": 6, "shortest_Å": 2.37, "mean_Å": 2.63}, "Ta": {"count": 7, "shortest_Å": 2.48, "mean_Å": 2.93}}, "charge_e": -0.94, "volume_Å³": 17.0, "moment_μB": 0.0, "cell's_moment_μB": 0.7}, "jump_Å": 3.07, "neighbours_left_behind": 7, "other_atoms_that_moved_over_1_Å": ["Ni 2.9", "Ta 1.9", "Ni 1.1"], "band": [[0.0, 0.0], [0.4, 0.21], [0.4, 0.53], [1.1, 1.09], [1.6, 0.59], [2.0, 0.83], [2.8, 1.78], [3.4, 1.6], [3.3, 1.54], [3.2, 1.05], [3.1, 0.14]], "other_bands'_tops_eV": ["1.97", "2.77 (unfinished)", "2.91 (unfinished)", "3.10 (unfinished)"], "moved_with_spin": false, "rise_in_the_cell's_pressure_from_start_to_top_GPa": 0.67}}, {"cell": 2, "took_the_site_of_a_host_atom": "Ni", "solution_energy_eV": {"r²SCAN": -0.61, "PBEsol": -0.54, "RPBE": -0.48}, "barrier_eV": {"r²SCAN": 1.79, "PBEsol": 1.8, "RPBE": 1.48}, "top_over_the_element_eV": {"r²SCAN": 1.18, "PBEsol": 1.26, "RPBE": 1.01}, "end_over_start_eV": {"r²SCAN": 1.01, "PBEsol": 1.15, "RPBE": 0.91}, "log10_of_the_hop's_rate_per_s": {"100 °C": {"r²SCAN": -11.2, "PBEsol": -11.4, "RPBE": -7.1, "spread": 4.3}, "400 °C": {"r²SCAN": -0.2, "PBEsol": -0.3, "RPBE": 2.1, "spread": 2.4}}, "in_r²SCAN": {"start's_distance_from_the_void_Å": 1.6, "at_the_start": {"neighbours": {"Ni": {"count": 4, "shortest_Å": 2.45, "mean_Å": 2.63}, "Ta": {"count": 7, "shortest_Å": 2.54, "mean_Å": 2.77}}, "charge_e": -1.21, "volume_Å³": 18.1, "moment_μB": 0.0}, "host_atoms_displaced_over_1_Å_at_the_start": {"Ni": 1, "Ta": 1}, "rise_in_the_cell's_pressure_on_insertion_GPa": 2.07, "estimated_change_at_a_relaxed_volume_eV": {"solution_energy": -0.08, "barrier": -0.09}, "at_the_top": {"neighbours": {"Ni": {"count": 3, "shortest_Å": 2.6, "mean_Å": 2.79}, "Ta": {"count": 7, "shortest_Å": 2.35, "mean_Å": 2.79}}, "charge_e": -1.2, "volume_Å³": 18.3, "moment_μB": 0.0}, "moving_most_across_the_top": "the guest", "at_the_end": {"neighbours": {"Ni": {"count": 3, "shortest_Å": 2.36, "mean_Å": 2.62}, "Ta": {"count": 8, "shortest_Å": 2.35, "mean_Å": 2.77}}, "charge_e": -1.35, "volume_Å³": 17.8, "moment_μB": 0.0}, "jump_Å": 2.82, "neighbours_left_behind": 6, "other_atoms_that_moved_over_1_Å": ["Ni 2.3"], "band": [[0.0, 0.0], [0.7, 0.82], [1.5, 1.24], [1.7, 1.01], [1.8, 0.68], [1.8, 0.55], [1.8, 0.65], [1.9, 1.04], [2.4, 1.7], [2.6, 1.36], [2.8]], "other_bands'_tops_eV": ["1.70", "1.96 (unfinished)", "2.09 (unfinished)"], "moved_with_spin": false, "rise_in_the_cell's_pressure_from_start_to_top_GPa": 0.9}}, {"cell": 3, "took_the_site_of_a_host_atom": "Ni", "solution_energy_eV": {"r²SCAN": -1.01, "PBEsol": -0.87, "RPBE": -0.93}, "barrier_eV": {"r²SCAN": 2.43, "PBEsol": 2.36, "RPBE": 2.08}, "top_over_the_element_eV": {"r²SCAN": 1.42, "PBEsol": 1.5, "RPBE": 1.15}, "end_over_start_eV": {"r²SCAN": 1.83, "PBEsol": 1.79, "RPBE": 1.59}, "log10_of_the_hop's_rate_per_s": {"100 °C": {"r²SCAN": -19.9, "PBEsol": -19.0, "RPBE": -15.2, "spread": 4.7}, "400 °C": {"r²SCAN": -5.0, "PBEsol": -4.5, "RPBE": -2.4, "spread": 2.6}}, "in_r²SCAN": {"start's_distance_from_the_void_Å": 1.9, "at_the_start": {"neighbours": {"Ni": {"count": 5, "shortest_Å": 2.46, "mean_Å": 2.56}, "Ta": {"count": 7, "shortest_Å": 2.58, "mean_Å": 2.86}}, "charge_e": -1.02, "volume_Å³": 17.2, "moment_μB": 0.0, "atoms_near": "Ni 1.27 0.53 -2.04; Ni -2.07 -0.10 1.35; Ni 2.47 0.71 0.04; Ta 1.39 -0.49 2.12; Ni 0.17 -1.83 -1.86; Ta -1.11 0.40 -2.40; Ni -0.55 -2.20 1.41; Ta 0.70 2.65 -0.39; Ta -0.53 1.92 1.98; Ta -2.22 -1.77 -0.49; Ta 2.40 -1.77 -0.65; Ta -2.37 2.22 -0.26"}, "host_atoms_displaced_over_1_Å_at_the_start": {"Ni": 2}, "rise_in_the_cell's_pressure_on_insertion_GPa": 2.33, "estimated_change_at_a_relaxed_volume_eV": {"solution_energy": -0.11, "barrier": -0.08}, "at_the_top": {"neighbours": {"Ni": {"count": 5, "shortest_Å": 2.43, "mean_Å": 2.56}, "Ta": {"count": 5, "shortest_Å": 2.49, "mean_Å": 2.72}}, "charge_e": -1.0, "volume_Å³": 16.7, "moment_μB": 0.0}, "moving_most_across_the_top": "the guest", "at_the_end": {"neighbours": {"Ni": {"count": 6, "shortest_Å": 2.61, "mean_Å": 2.71}, "Ta": {"count": 7, "shortest_Å": 2.53, "mean_Å": 2.81}}, "charge_e": -1.05, "volume_Å³": 16.8, "moment_μB": 0.0}, "jump_Å": 2.56, "neighbours_left_behind": 6, "other_atoms_that_moved_over_1_Å": ["Ni 2.8", "Ni 2.5", "Ni 1.6"], "band": [[0.0, 0.0], [0.5, 0.9], [0.9, 2.24], [1.2, 2.0], [1.4, 1.77], [1.3, 2.09], [1.7, 2.39], [2.3, 1.91], [2.6, 2.33], [2.6, 2.31], [2.6, 1.8]], "other_bands'_tops_eV": ["2.48", "2.99", "2.82 (unfinished)", "2.93 (unfinished)"], "proposed_paths_that_gave_no_band": 1, "moved_with_spin": false, "rise_in_the_cell's_pressure_from_start_to_top_GPa": 0.71}}, {"cell": 3, "took_the_site_of_a_host_atom": "Ni", "solution_energy_eV": {"r²SCAN": -0.6, "PBEsol": -0.53, "RPBE": -0.59}, "barrier_eV": {"r²SCAN": 1.92, "PBEsol": 1.9, "RPBE": 1.77}, "top_over_the_element_eV": {"r²SCAN": 1.32, "PBEsol": 1.37, "RPBE": 1.19}, "end_over_start_eV": {"r²SCAN": 1.65, "PBEsol": 1.69, "RPBE": 1.5}, "log10_of_the_hop's_rate_per_s": {"100 °C": {"r²SCAN": -13.0, "PBEsol": -12.7, "RPBE": -11.1, "spread": 1.9}, "400 °C": {"r²SCAN": -1.2, "PBEsol": -1.1, "RPBE": -0.1, "spread": 1.1}}, "in_r²SCAN": {"start's_distance_from_the_void_Å": 2.1, "at_the_start": {"neighbours": {"Ni": {"count": 6, "shortest_Å": 2.54, "mean_Å": 2.7}, "Ta": {"count": 6, "shortest_Å": 2.55, "mean_Å": 2.69}}, "charge_e": -1.16, "volume_Å³": 17.1, "moment_μB": 0.0, "atoms_near": "Ni 0.65 -1.95 1.48; Ta -0.49 2.27 1.05; Ni -0.29 0.94 -2.38; Ni 1.79 -0.25 -1.88; Ta -2.49 0.49 -0.63; Ta -0.65 -1.65 -1.95; Ta 2.52 -0.63 0.52; Ni 1.15 0.52 2.37; Ta -1.41 -0.35 2.31; Ni -2.02 -1.87 0.45; Ta 1.55 2.21 -1.21; Ni 1.41 -2.47 -0.94; Ni -1.49 2.78 -1.39"}, "host_atoms_displaced_over_1_Å_at_the_start": {"Ni": 2}, "rise_in_the_cell's_pressure_on_insertion_GPa": 2.23, "estimated_change_at_a_relaxed_volume_eV": {"solution_energy": -0.1, "barrier": -0.06}, "at_the_top": {"neighbours": {"Ni": {"count": 6, "shortest_Å": 2.36, "mean_Å": 2.6}, "Ta": {"count": 6, "shortest_Å": 2.53, "mean_Å": 2.86}}, "charge_e": -0.89, "volume_Å³": 16.4, "moment_μB": 0.0}, "moving_most_across_the_top": "Ta, 2.7 Å from the guest", "at_the_end": {"neighbours": {"Ni": {"count": 6, "shortest_Å": 2.43, "mean_Å": 2.6}, "Ta": {"count": 6, "shortest_Å": 2.52, "mean_Å": 2.86}}, "charge_e": -0.88, "volume_Å³": 16.4, "moment_μB": 0.0}, "jump_Å": 2.13, "neighbours_left_behind": 5, "other_atoms_that_moved_over_1_Å": ["Ta 2.0", "Ta 1.7", "Ni 1.6"], "band": [[0.0, 0.0], [0.1, 0.17], [0.3, 0.67], [0.5, 1.18], [0.8, 1.52], [1.0, 1.53], [1.1, 1.54], [1.5, 1.87], [1.8, 2.01], [2.0, 1.88], [2.1, 1.71]], "other_bands'_tops_eV": ["2.82 (unfinished)", "3.02 (unfinished)", "3.87 (unfinished)", "4.11 (unfinished)"], "moved_with_spin": false, "rise_in_the_cell's_pressure_from_start_to_top_GPa": 0.6}}], "run_times": ["a search for paths on the learned potential PET-MAD-S 1.6 (101 atoms): 3,764 s on 16 vCPUs (AMD EPYC).", "r²SCAN relaxations and elastic bands in our DFT code, for a guest in a void, 6 runs (101 atoms): 1,684 to 7,372 s each on 16 vCPUs (AMD EPYC).", "searches for saddles and their ends with a learned potential, and not DFT, 6 runs (101 atoms): 97 to 138 s each on one shared H100.", "r²SCAN relaxations and elastic bands in our DFT code, for a guest in a void, 6 runs (101 atoms): 74 to 122 s each on one H200.", "searches for lower electronic states, and single points in r²SCAN, PBEsol and RPBE, in our DFT code, 8 runs (100 to 101 atoms): 58 to 252 s each on one H200.", "r²SCAN relaxation of an element's crystal in our DFT code (1 atoms): 9 s on 8 vCPUs (AMD EPYC).", "PBEsol relaxation of an element's crystal in our DFT code (1 atoms): 7 s on 8 vCPUs (AMD EPYC).", "RPBE relaxation of an element's crystal in our DFT code (1 atoms): 9 s on 8 vCPUs (AMD EPYC).", "searches for lower electronic states, and single points in r²SCAN, PBEsol and RPBE, in our DFT code (100 atoms): 60 s on one H100."]}